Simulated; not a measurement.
{"material": "SrPb", "space_group": "Cmcm (63)", "method": "Plane-wave PAW DFT in our DFT code, on a perfect, fully ordered crystal, which may really be disordered, or stable only at another pressure or temperature. The main method, r²SCAN, relaxed it at 0 K within its space group, and searched its primitive cell for a lower electronic or magnetic state. Its Fermi surface is in r²SCAN, PBEsol, LAK (the meta-GGA of Lebeda, Aschebrock and Kümmel), HSE06 and r²SCAN with spin–orbit coupling, all from that structure and any moments, with no further search. Spin–orbit coupling is left out unless it's named. The interpolated bands were cut into sheets at a row of energies, for a thermal mean at 295 K, and Chambers's formula was summed over the electrons' semiclassical orbits on them, without magnetic breakdown. Except in any section on phonons, the scattering isn't calculated. Every state is assumed to have either the same mean free path λ or the same relaxation time, whose size then cancels from the weak-field Hall coefficient.", "definitions": "The Hall tensor R is that of E = (R B) × J, and is negative for electrons. Its mean is a third of its trace. The Hall density is 1/|eR|, from that mean, and counts the carriers only for a single round pocket. ρλ is the resistivity times an equal path, and its mean is that of the mean conductivity. The Hall mobility is the size of the mean R over the mean resistivity, so in an anisotropic metal it mixes directions. It's left out where the anisotropy is extreme, or puts it above the mobility for every choice of axes. The ballistic conductance is per area of the named plane. x lies along a, y in the plane of a and b, and z at right angles to both.", "tests": "Our tests, as shares of a Hall tensor's largest component (or of 0.5e-10 m³/C, if that is more), for assumed scattering: in the main method, finer meshes and sheets moved about 4,000 metals' tensors at 0 K by a median 0.3%, about one in 100 by over 10%, and the worst by 56%. Our own sum over the triangles stands in for the orbits where the usual sheets failed, where ρλ differs over tenfold between directions, or where the tensors at 0 and 295 K lie very far apart. In PBEsol, VASP with BoltzTraP2 repeated 131 cells of up to 8 atoms within a median 2.5% for equal paths and 5% for equal times, though a tenth were over about 20% off, and the worst 73%. The finer settings moved the mean transverse magnetoresistance at 100 T nm by a median 0.3% of itself and up to 20%, where it's over 0.001%. HSE06's k-mesh is twice as coarse as the others', and neither it nor the phonons' meshes were tested.", "lab_check": "Our Hall coefficients missed their lab check, which was fixed beforehand for equal paths. In 15 nonmagnetic compounds at room temperature, two of them silicides and none an aluminide, the main method's differed from the measured ones by a median 59%, with one sign wrong, and 5 of 14 elements' signs were wrong too. For equal times the compounds' differed by 57%, with no sign wrong. With the phonons' own scattering they differed by 39%, with no sign wrong, in the 14 that gave a value. Most of the measurements are of films or were read off figures, and three doubtful ones were left out. Other studies of three of our worst misses, which we looked for only afterwards, differ from those used by up to tenfold and lie nearer to ours, so these figures may overstate our errors up to twofold.", "series": ["The Pb–Sr system: Hall coefficients", "Crystals in Cmcm with 2 Sr and 2 X in the primitive cell: Hall coefficients"], "doubts": ["Some of these results are doubtful; see the notes after them."], "with_the_phonons'_scattering": {"method": "The linearised Boltzmann equation was solved at 295 K, at each functional's own 0 K lattice and without spin–orbit coupling, with harmonic phonons and their couplings from density-functional perturbation theory. It leaves out thermal expansion, anharmonicity, defects and all other scattering. The mean free path is ρλ over the resistivity, averaged over three axes.", "by_method": {"r²SCAN": {"Hall_coefficient_1e-10_m3_C": {"field along a": -19.3, "field along b": 16.0, "field along c": -3.4, "mean": -2.21}, "resistivity_uohm_cm": {"along a": 34.1, "along b": 73.3, "along c": 26.3, "mean": 37.0}, "mean_free_path_nm": 9.68, "Hall_mobility_cm2_V_s": 6.0, "cell_lengths_A": [5.11, 12.249, 4.67]}, "PBEsol": {"Hall_coefficient_1e-10_m3_C": {"field along a": -16.5, "field along b": 12.1, "field along c": 1.44, "mean": -0.985}, "resistivity_uohm_cm": {"along a": 37.0, "along b": 68.1, "along c": 25.0, "mean": 36.7}, "mean_free_path_nm": 8.33, "cell_lengths_A": [5.031, 12.192, 4.615]}, "RPBE": {"Hall_coefficient_1e-10_m3_C": {"field along a": -18.8, "field along b": 12.2, "field along c": 0.087, "mean": -2.18}, "resistivity_uohm_cm": {"along a": 40.6, "along b": 70.4, "along c": 28.3, "mean": 40.5}, "mean_free_path_nm": 8.2, "Hall_mobility_cm2_V_s": 5.4, "cell_lengths_A": [5.2, 12.613, 4.777]}}, "the_resistivity's_lab_check": "This method missed its lab check. At room temperature the main method differed from the measured phonon-limited resistivities of 10 compounds by a factor of 1.6 on average (7 too low). Studies of one compound can differ by 70%. It differed from 16 less certain values, most of which include defects' resistance, by a factor of 1.9 on average (15 too low)."}, "Hall_coefficient_at_295_K_for_assumed_scattering_1e-10_m3_C": {"r²SCAN": {"equal_mean_free_paths": {"field along a": -22.8, "field along b": 1.04, "field along c": -9.26, "mean": -10.3}, "equal_relaxation_times": {"field along a": -18.1, "field along b": 9.93, "field along c": -3.49, "mean": -3.87}}, "PBEsol": {"equal_mean_free_paths": {"field along a": -20.4, "field along b": 1.33, "field along c": -5.66, "mean": -8.25}, "equal_relaxation_times": {"field along a": -14.6, "field along b": 9.1, "field along c": -1.0, "mean": -2.18}}, "LAK": {"equal_mean_free_paths": {"field along a": -22.1, "field along b": 1.58, "field along c": -8.0, "mean": -9.5}, "equal_relaxation_times": {"field along a": -16.5, "field along b": 10.4, "field along c": -2.1, "mean": -2.74}}, "HSE06": {"equal_mean_free_paths": {"field along a": -23.2, "field along b": 1.43, "field along c": -9.32, "mean": -10.4}, "equal_relaxation_times": {"field along a": -18.0, "field along b": 10.6, "field along c": -3.06, "mean": -3.49}}, "r²SCAN with spin–orbit coupling": {"equal_mean_free_paths": {"field along a": -22.6, "field along b": 2.95, "field along c": -10.7, "mean": -10.1}, "equal_relaxation_times": {"field along a": -16.2, "field along b": 9.66, "field along c": -5.25, "mean": -3.93}}}, "its_mean_for_equal_paths": {"sign": "All 5 methods with a value have it negative, though they share that assumption.", "range_across_methods_1e-10_m3_C": 2.15, "as_percent_of_their_mean_size": 22.0}, "from_that_mean": {"r²SCAN": {"sign": "as of electrons", "Hall_density_1e22_per_cm3": 0.604, "Hall_density_per_atom": 0.221, "Hall_mobility_for_each_nm_of_path_cm2_V_s": 2.81}, "PBEsol": {"sign": "as of electrons", "Hall_density_1e22_per_cm3": 0.757, "Hall_density_per_atom": 0.277, "Hall_mobility_for_each_nm_of_path_cm2_V_s": 2.52}, "LAK": {"sign": "as of electrons", "Hall_density_1e22_per_cm3": 0.657, "Hall_density_per_atom": 0.24, "Hall_mobility_for_each_nm_of_path_cm2_V_s": 2.65}, "HSE06": {"sign": "as of electrons", "Hall_density_1e22_per_cm3": 0.602, "Hall_density_per_atom": 0.22, "Hall_mobility_for_each_nm_of_path_cm2_V_s": 2.73}, "r²SCAN with spin–orbit coupling": {"sign": "as of electrons", "Hall_density_1e22_per_cm3": 0.616, "Hall_density_per_atom": 0.225, "Hall_mobility_for_each_nm_of_path_cm2_V_s": 2.57}}, "by_band_in_r²SCAN_for_equal_paths": {"about": "The bands near the Fermi level, upwards in energy, but for those with next to no part. Two that a screw axis sticks together on a face of the zone count as one.", "bands": [{"percent_of_the_conductivity": 49.0, "part_of_the_mean_Hall_coefficient_1e-10_m3_C": 4.56}, {"percent_of_the_conductivity": 51.0, "part_of_the_mean_Hall_coefficient_1e-10_m3_C": -14.9}]}, "magnetoresistance": {"about": "The rise of the resistivity in a field, in % and to no finer than 0.001, for equal paths. It depends only on the field times the path. A mean is over fields and currents along x, y and z. These values have no lab check.", "transverse_mean": {"r²SCAN": {"100 T nm": 1.1, "1000 T nm": 38.0}, "PBEsol": {"100 T nm": 1.2, "1000 T nm": 35.0}, "LAK": {"100 T nm": 1.1, "1000 T nm": 37.0}, "HSE06": {"100 T nm": 1.2, "1000 T nm": 39.0}, "r²SCAN with spin–orbit coupling": {"100 T nm": 1.2, "1000 T nm": 41.0}}, "longitudinal_mean": {"r²SCAN": {"100 T nm": 0.6, "1000 T nm": 8.8}, "PBEsol": {"100 T nm": 0.64, "1000 T nm": 9.7}, "LAK": {"100 T nm": 0.62, "1000 T nm": 9.1}, "HSE06": {"100 T nm": 0.63, "1000 T nm": 9.2}, "r²SCAN with spin–orbit coupling": {"100 T nm": 0.33, "1000 T nm": 6.9}}, "in_r²SCAN_at_100_T_nm": {"field along x": {"current along x": 0.46, "current along y": 1.2, "current along z": 0.57}, "field along y": {"current along x": 2.0, "current along y": 1.1, "current along z": 1.5}, "field along z": {"current along x": 0.57, "current along y": 1.1, "current along z": 0.22}}}, "Fermi_surface": {"r²SCAN": {"rho_lambda_1e-16_ohm_m2": {"along a": 34.6, "along b": 62.5, "along c": 27.3, "mean": 36.8}, "mean_speed_1e5_m_s": 6.27, "ballistic_conductance_1e15_S_m2": {"(001)": 0.242, "(100)": 0.199, "(010)": 0.14, "(110)": 0.199, "(101)": 0.234, "(011)": 0.231, "(111)": 0.229}}, "PBEsol": {"rho_lambda_1e-16_ohm_m2": {"along a": 32.7, "along b": 53.4, "along c": 23.6, "mean": 32.7}, "mean_speed_1e5_m_s": 5.8, "ballistic_conductance_1e15_S_m2": {"(001)": 0.279, "(100)": 0.215, "(010)": 0.16, "(110)": 0.219, "(101)": 0.263, "(011)": 0.266, "(111)": 0.257}}, "LAK": {"rho_lambda_1e-16_ohm_m2": {"along a": 33.3, "along b": 60.0, "along c": 27.0, "mean": 35.8}, "mean_speed_1e5_m_s": 6.1, "ballistic_conductance_1e15_S_m2": {"(001)": 0.246, "(100)": 0.207, "(010)": 0.144, "(110)": 0.208, "(101)": 0.24, "(011)": 0.236, "(111)": 0.234}}, "HSE06": {"rho_lambda_1e-16_ohm_m2": {"along a": 35.5, "along b": 63.0, "along c": 28.5, "mean": 37.9}, "mean_speed_1e5_m_s": 6.94, "ballistic_conductance_1e15_S_m2": {"(001)": 0.233, "(100)": 0.195, "(010)": 0.139, "(110)": 0.195, "(101)": 0.226, "(011)": 0.223, "(111)": 0.221}}, "r²SCAN with spin–orbit coupling": {"rho_lambda_1e-16_ohm_m2": {"along a": 37.8, "along b": 64.6, "along c": 29.3, "mean": 39.5}, "mean_speed_1e5_m_s": 5.53, "ballistic_conductance_1e15_S_m2": {"(001)": 0.224, "(100)": 0.179, "(010)": 0.129, "(110)": 0.184, "(101)": 0.217, "(011)": 0.215, "(111)": 0.213}}}, "at_0_K": {"Hall_coefficient_1e-10_m3_C": {"r²SCAN": {"equal_mean_free_paths": {"field along a": -22.4, "field along b": 1.06, "field along c": -9.84, "mean": -10.4}, "equal_relaxation_times": {"field along a": -17.9, "field along b": 9.96, "field along c": -4.45, "mean": -4.12}}}, "largest_change_of_a_component_with_finer_meshes_and_sheets_in_r²SCAN": {"equal_mean_free_paths": {"1e-10_m3_C": 0.023, "percent_of_the_largest_component": 0.1}, "equal_relaxation_times": {"1e-10_m3_C": 0.012, "percent_of_the_largest_component": 0.1}}}, "copper_calculated_likewise": {"Hall_coefficient_at_295_K_1e-10_m3_C": {"with_the_phonons'_scattering": {"r²SCAN": -0.399, "PBEsol": -0.389, "RPBE": -0.477}, "equal_mean_free_paths": {"r²SCAN": -0.357, "PBEsol": -0.358, "LAK": -0.35, "HSE06": -0.375}, "equal_relaxation_times": {"r²SCAN": -0.452, "PBEsol": -0.453, "LAK": -0.444, "HSE06": -0.472}}, "transverse_magnetoresistance_at_100_T_nm_percent": {"r²SCAN": 0.027, "PBEsol": 0.027, "LAK": 0.027, "HSE06": 0.028}}, "structure_in_r²SCAN": {"conventional_cell": {"lengths_A": [5.11, 12.249, 4.6701], "angles_deg": [90.0, 90.0, 90.0]}, "primitive_vectors_A": [[2.555, -6.1245, 0.0], [2.555, 6.1245, 0.0], [0.0, 0.0, 4.6701]], "fractional_sites": [["Sr", 0.8674, 0.1326, 0.25], ["Sr", 0.1326, 0.8674, 0.75], ["Pb", 0.5843, 0.4157, 0.25], ["Pb", 0.4157, 0.5843, 0.75]]}, "notes_on_the_results": {"doubts": ["For a field along at least one axis, the Hall coefficient's sign depends on the scattering.", "In r²SCAN its ρλ differs 2.3-fold between directions, so a polycrystal's Hall coefficient can lie far from this mean."]}, "run_times": ["r²SCAN relaxation of the crystal, with a search for lower electronic states, in our DFT code (4 atoms): 107 s on 32 vCPUs (Intel Xeon).", "r²SCAN Fermi sheets at 295 K, with their orbits in a magnetic field, in our DFT code (4 atoms): 99 s on 16 vCPUs (AMD EPYC 9755).", "r²SCAN Fermi sheets at 0 K, with their orbits in a magnetic field, in our DFT code, 2 runs (4 atoms): 17 to 40 s each on 16 vCPUs (AMD EPYC).", "PBEsol Fermi sheets at 295 K, with their orbits in a magnetic field, in our DFT code (4 atoms): 50 s on 16 vCPUs (AMD EPYC).", "LAK Fermi sheets at 295 K, with their orbits in a magnetic field, in our DFT code (4 atoms): 56 s on 16 vCPUs (AMD EPYC).", "HSE06 Fermi sheets at 295 K, with their orbits in a magnetic field, in our DFT code (4 atoms): 212 s on 16 vCPUs (Intel Xeon).", "r²SCAN with spin–orbit coupling Fermi sheets at 295 K, with their orbits in a magnetic field, in our DFT code (4 atoms): 65 s on 16 vCPUs (AMD EPYC).", "r²SCAN phonons and their Hall coefficient, in our DFT code (4 atoms): 2,261 s on 32 vCPUs (Intel Xeon).", "PBEsol relaxation of the crystal, with a search for lower electronic states, in our DFT code (4 atoms): 96 s on 32 vCPUs (Intel Xeon).", "PBEsol phonons and their Hall coefficient, in our DFT code (4 atoms): 800 s on 32 vCPUs (Intel Xeon).", "RPBE relaxation of the crystal, with a search for lower electronic states, in our DFT code (4 atoms): 132 s on 32 vCPUs (Intel Xeon).", "RPBE phonons and their Hall coefficient, in our DFT code (4 atoms): 712 s on 32 vCPUs (AMD EPYC)."]}